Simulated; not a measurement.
{"property": "core-level binding energies and their shifts (XPS)", "surface": "bare Cu(111)", "species": "BiCl3 (bismuth trichloride), after a reaction on the surface. It is split into Bi (bonded to the surface's Cu) and 3 × Cl (bonded to the surface's Cu). Within the adsorbate 3 Bi–Cl bonds opened.", "structure_from": "r²SCAN+rVV10 in our DFT code relaxed it, after a search with a learned potential. That search was for the whole adsorbate and met this product on the way, so other products may lie lower, and the barrier to it wasn't calculated. In that functional it lies at -3.99 eV from the clean slab and the free adsorbate.", "series": ["Core levels of the products of the adsorption of compounds of Bi on bare Cu(111), changing the ligands", "Core levels of the products of the adsorption of the compounds MCl3 on bare Cu(111), changing the central atom M", "Core levels of the products of the adsorption of BiCl3 on the metals, nitrides and oxides that meet in selective deposition, changing the surface"], "slab": "The slab was cut from the bulk crystal, with 4 atomic layers. The lowest 2 are held at the bulk's places. Here its cell has 64 Cu, Bi and 3 Cl in all, on 0.88 nm², which makes 1.14 of the added species per nm².", "definition": "A binding energy is the energy that takes one electron out of that atom's core shell, with the other electrons relaxed and the nuclei held, as in the main line of an X-ray photoelectron spectrum (XPS). It counts from the Fermi level. For a shift from a gas, the clean face's work function is added. A shift is this line less the other, so that a positive one is a higher binding energy. Its initial-state part is the change in the depth of the shell's Kohn–Sham level without a hole, and its final-state part is the rest, which is negative where the hole is better screened. Satellites, multiplets and vibrations are left out.", "method": "Plane-wave PAW DFT in VASP 6.6.1, in r²SCAN, RPBE and PBEsol, all on that one structure, with a cutoff of 450 eV, real-space projectors, Gaussian smearing of 0.15 eV, a shifted 4×4 mesh, and the Coulomb kernel cut off across the vacuum. The PAW files are Cu, Bi_d and Cl_GW. Each energy is the difference of two self-consistent total energies, with and without the hole (ΔSCF). The hole is spherical and has no spin, and the rest of the core is frozen. The runs have no spin. The electron goes to the Fermi level. Our own classical correction, for a charge and its mirror image with the calculated dipole, takes out the repulsion of the hole's periodic images. Charges are Bader's, from critic2, and count the hole's own. They're only a rough guide to a shift, since a hole makes its atom's basin swell, and the border between two atoms of one element moves easily. So a species' gain of Bader electrons overstates what the hole draws from the slab, most of all where its atom is bonded to the surface. A bond here is a distance within about 0.4 Å of the sum of two covalent radii.", "scale": "The calculation gives only differences, so each functional is made to match one measured line of each element, which no shift depends on: Bi 4f7/2 at 157 eV from the Fermi level in bismuth (as given by the X-Ray Data Booklet); Cl 2p3/2 at 207.39 eV in HCl gas (as given by Beach, 1985); Cu 2p3/2 at 932.7 eV from the Fermi level in copper (as given by the X-Ray Data Booklet).", "known_errors": "Our lab check was on faces of metals, clean and with atoms or small molecules. r²SCAN missed 19 measured shifts of the substrate's own top atoms by 0.07 eV on average, or 20% of their mean size (RPBE by 0.06 eV and PBEsol by 0.06 eV), and by 0.1 at most, and had the right sign in 15 of the 15 of 0.2 eV or more. It missed 34 binding energies by 0.20 eV on average, or 0.05% (RPBE by 0.26 eV and PBEsol by 0.27 eV), and by 0.7 at most. In a change of those from one species or surface to another it missed by 0.29 eV, or 23% of the changes' mean size. That met our own marks. It had no case like this one, with such a species on this sort of substrate, so these values' errors may be larger. The scale of Bi is set in a metallic crystal, and carries over to other materials less well. On such scales r²SCAN's binding energies of gases were off from measurements by -0.1 to +0.1 eV for Sn, -1.2 to -0.3 eV for Ti, -1.1 to -0.3 eV for Cr, +0.3 to +0.4 eV for Fe and +0.2 to +0.9 eV for Co (at most 0.3%), and no other element was tested. A distance between such a line and another element's has that error too, and shifts between like compounds should be surer. On the molecules by which we chose the PAW files, r²SCAN's shifts differed on average from those of all-electron PySCF, whose whole core relaxes, by 0.07 eV for Bi (2%; 3 molecules; 0.15 eV in the final-state part alone), 0.09 eV for Cl (3%; 7 molecules; 0.03 eV in the final-state part alone) and 0.09 eV for Cu (16%; 3 molecules; 0.10 eV in the final-state part alone). In tests on Al, Cu or Ru, a line moved by 0.02 eV on average and 0.07 at most with the holes twice as far apart, at the same coverage (6 holes, in PBEsol); by 0.01 eV on average and 0.02 at most with a finer k-mesh (6 holes, in PBEsol); by 0.04 eV on average and 0.14 at most with a cutoff of 600 eV and exact projectors (6 holes, in r²SCAN). At the top of a tall species the holes' distance moved one by 0.11 eV. No thicker slab of a metal was tested. No shift of a surface species from a free molecule was checked against measurements, and such a one also has the error of the face's vacuum level. The lines are for this coverage, and include the field of the species in the other cells. In three PBEsol tests outside metals, a quarter of the coverage moved a line by 0.14 to 0.37 eV, or 14 to 27% of the species' change to the vacuum level. A line also depends on its structure: bonds 0.02 Å shorter moved one molecule's Hf 4f by 0.22 eV.", "substrate": {"about": "Its own lines are of a hole in a supercell of 64 atoms of the bulk crystal, at the slab's calculated lattice. The scales' crystals have lattices of their own, so even a pure metal's line can differ a little from the one that sets its scale.", "binding_energy_eV": {"Cu 2p3/2": {"r²SCAN": 932.8, "RPBE": 932.81, "PBEsol": 932.81}}, "clean_face's_work_function_eV": {"r²SCAN": 4.85, "RPBE": 4.61, "PBEsol": 4.92}, "work_function_with_the_species_in_r²SCAN_eV": 4.92}, "lines": [{"line": "Bi 4f7/2", "atom": "Bi1", "which_is": "Bi, bonded to 3 Cu of the surface", "atoms_like_it_with_itself": 1, "bond_lengths_ang": {"surface Cu": [2.59, 2.59, 2.59]}, "height_over_the_clean_face's_outermost_heavy_atom_ang": 2.1, "binding_energy_eV": {"r²SCAN": 156.23, "RPBE": 156.37, "PBEsol": 156.41}, "shifts": [{"from": "free BiCl3's Bi bonded to 3 Cl", "eV": {"r²SCAN": -5.63, "RPBE": -5.52, "PBEsol": -5.24}, "initial-state_part_in_r²SCAN_eV": -2.0, "final-state_part_in_r²SCAN_eV": -3.63}], "in_r²SCAN": {"bader_charge_without_and_with_the_hole_e": [0.19, -0.06], "species'_gain_of_bader_electrons_with_the_hole": 1.24, "correction_for_the_hole's_images_already_included_eV": 0.0}}, {"line": "Cl 2p3/2", "atom": "Cl2", "which_is": "Cl, bonded to 3 Cu of the surface", "atoms_like_it_with_itself": 3, "bond_lengths_ang": {"surface Cu": [2.33, 2.35, 2.41]}, "height_over_the_clean_face's_outermost_heavy_atom_ang": 1.9, "binding_energy_eV": {"r²SCAN": 198.32, "RPBE": 198.39, "PBEsol": 198.4}, "shifts": [{"from": "free BiCl3's Cl bonded to Bi", "eV": {"r²SCAN": -2.21, "RPBE": -2.3, "PBEsol": -2.1}, "initial-state_part_in_r²SCAN_eV": 0.43, "final-state_part_in_r²SCAN_eV": -2.64}], "in_r²SCAN": {"bader_charge_without_and_with_the_hole_e": [-0.54, -0.02], "species'_gain_of_bader_electrons_with_the_hole": 0.61, "correction_for_the_hole's_images_already_included_eV": -0.01}}, {"line": "Cu 2p3/2", "atom": "Cu3", "which_is": "surface Cu bonded to 9 Cu, and to Bi of the species", "atoms_like_it_with_itself": 3, "bond_lengths_ang": {"Cu": "2.44 to 2.61", "species Bi": [2.59]}, "height_over_the_clean_face's_outermost_heavy_atom_ang": 0.0, "binding_energy_eV": {"r²SCAN": 932.84, "RPBE": 932.86, "PBEsol": 932.86}, "shifts": [{"from": "the substrate's own line", "eV": {"r²SCAN": 0.04, "RPBE": 0.05, "PBEsol": 0.05}, "initial-state_part_in_r²SCAN_eV": 0.06, "final-state_part_in_r²SCAN_eV": -0.02}], "in_r²SCAN": {"bader_charge_without_and_with_the_hole_e": [-0.09, 0.42], "correction_for_the_hole's_images_already_included_eV": 0.0}}, {"line": "Cu 2p3/2", "atom": "Cu4", "which_is": "surface Cu bonded to 9 Cu, and to Cl of the species", "atoms_like_it_with_itself": 9, "bond_lengths_ang": {"Cu": "2.47 to 2.58", "species Cl": [2.37]}, "height_over_the_clean_face's_outermost_heavy_atom_ang": 0.0, "binding_energy_eV": {"r²SCAN": 932.65, "RPBE": 932.64, "PBEsol": 932.64}, "shifts": [{"from": "the substrate's own line", "eV": {"r²SCAN": -0.16, "RPBE": -0.17, "PBEsol": -0.17}, "initial-state_part_in_r²SCAN_eV": -0.35, "final-state_part_in_r²SCAN_eV": 0.19}], "in_r²SCAN": {"bader_charge_without_and_with_the_hole_e": [0.14, 0.64], "range_of_the_like_atoms'_initial-state_shifts_from_this_one_eV": [-0.09, 0.03], "correction_for_the_hole's_images_already_included_eV": 0.0}}], "agreement_of_the_functionals": {"shifts_whose_sign_they_agree_on": 3, "shifts_whose_sign_they_disagree_on": 0, "other_shifts_within_0.1_eV_of_zero_in_one_or_more": 1, "their_mean_span": "0.15 eV, or 8% of the shifts' mean size"}, "clean_face's_top_atoms'_binding_energies_in_r²SCAN_eV": ["Cu bonded to 9 Cu, 0.0 Å deep: 932.48", "Cu bonded to 12 Cu, 2.0 Å deep: 932.77"], "structure": {"about": "In Å, with z along the outward normal. The atoms with lines are numbered, and the rest of the species and the slab's nearest atoms follow.", "cell_ang": [[10.07, 0.0, 0.0], [-5.035, 8.721, 0.0], [0.0, 0.0, 19.0]], "atoms": ["Bi1 0.00 0.00 0.00", "Cl2 3.87 -2.26 -0.20", "Cu3 1.30 0.74 -2.11", "Cu4 0.00 -5.86 -2.05", "Cl -2.55 -4.36 -0.21", "Cl 1.24 -5.07 -0.19", "Cu 3.78 -3.68 -2.05", "Cu 1.24 -3.64 -2.05", "Cu 5.07 -1.43 -2.04", "Cu -2.52 -5.86 -2.03", "Cu -3.79 -3.64 -2.07", "Cu -1.27 -3.61 -2.05", "Cu 2.52 -5.85 -2.03", "Cu 2.47 -1.42 -1.97", "Cu 2.52 1.46 -4.11", "Cu -1.25 -7.99 -2.12", "Cu -0.01 2.85 -2.08", "Cu 0.01 1.43 -4.13", "Cu 1.28 -0.75 -4.11", "Cu 0.01 -7.27 -4.11", "Cu 1.25 -8.02 -2.11", "Cu -1.25 -5.10 -4.08", "Cu 1.27 -5.10 -4.10", "Cu -1.31 0.74 -2.10", "Cu -0.02 -1.50 -2.12", "Cu -2.50 -1.42 -2.07", "Cu 1.27 3.62 -4.10", "Cu -1.26 -9.48 -4.10", "Cu -2.51 1.46 -4.12", "Cu 0.00 -2.94 -4.09"]}, "run_times": ["the ground state of a slab in VASP, in PBEsol and then RPBE and then r²SCAN (68 atoms): 1,425 s on 16 vCPUs (Intel Xeon).", "a core hole of a slab in VASP, in PBEsol and then RPBE and then r²SCAN, 4 runs (68 atoms): 1,243 to 2,185 s each on 16 vCPUs (AMD EPYC, Intel Xeon)."]}